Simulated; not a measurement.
{"formula": "Sc4NiPd2Zn", "space_group": "R-3m", "property": "orbital make-up of the electronic states", "method": {"name": "r²SCAN, with Löwdin's projections of the states", "program": "our DFT code", "known_error": "In our tests on 61 crystals, our DFT code and VASP agreed within 0.05 eV on a centre and 1 point on a share nine times in ten, but another choice of orbitals often changes a share by 10 to 60% of itself, and typically moves a centre by 0.1 eV, or by 0.3 for an early metal's d and 0.7 for a metal's p."}, "notes": ["Our DFT code projects the states on free atoms' orbitals, made orthogonal by Löwdin's method, and our own script averages over energy, so counts and shares are approximate.", "A shell's centre is the mean energy of the middle 80% of its filled states, over all its element's atoms, and its marks are the means around their 10% and 90% points. Its count includes its share of the bonds, so a formally empty shell has one too.", "In our tests against measurement (in arXiv:1505.05245 and arXiv:2007.11150), r²SCAN put the d states of Zn and Cd 1.6 to 3.2 eV too high.", "Energies are from the Fermi level, and states are counted down to −12 eV, or −17 for Sc 3d and Zn 3d. A shell may have gaps between its marks, so its centre is a mean and needn't be a level. Weight in a distant band can pull a mark far out, and the centre too.", "Densities of states are of both spins, and are converged to about 5%, except beside narrow peaks and in dips. Those at the Fermi level are averaged over about 0.1 eV, so beside a steep edge they take in its tail.", "The rest of the states lies in shells that aren't named, such as most elements' outer s, or in no orbital, as between the atoms. Most metals' empty p shells aren't projected on, so their neighbours' counts and shares take in part of that weight.", "The d shell of Sc is wide enough to take in part of the neighbours' states, so its weight in the filled states and at the Fermi level can be too high."], "structure": {"cell": {"a": 4.627, "c": 22.635}, "sites": [["Sc", "6c", 0, 0, 0.1207], ["Sc", "6c", 0, 0, 0.3713], ["Ni", "3a", 0, 0, 0], ["Pd", "6c", 0, 0, 0.2477], ["Zn", "3b", 0, 0, 0.5]], "relaxed_in": "r²SCAN", "starting_structure": "a calculated one from the Alexandria database"}, "values": {"filled_shells": {"Sc 3d": {"electrons_per_atom": 1.9, "centre_eV": -2.12, "lower_mark_eV": -4.3, "upper_mark_eV": -0.3}, "Ni 3d": {"electrons_per_atom": 8.9, "centre_eV": -1.96, "lower_mark_eV": -2.7, "upper_mark_eV": -1.3}, "Pd 4d": {"electrons_per_atom": 9.3, "centre_eV": -3.77, "lower_mark_eV": -4.3, "upper_mark_eV": -2.8}, "Zn 3d": {"electrons_per_atom": 9.9, "centre_eV": -7.39, "lower_mark_eV": -7.4, "upper_mark_eV": -7.3}}, "states_at_the_fermi_level_per_eV_per_atom": 0.73, "mean_states_per_eV_per_atom_in_ranges_from_the_fermi_level": {"−1.5 to 0 eV": 0.58, "−0.3 to 0 eV": 0.63, "0 to 0.3 eV": 0.67, "0 to 1.5 eV": 0.98}, "shares_at_the_fermi_level_percent": {"Sc 3d": 51, "Ni 3d": 12, "Pd 4d": 8, "the rest": 29}, "states_at_the_fermi_level_per_eV_per_atom_of_its_element": {"Sc 3d": 0.75, "Ni 3d": 0.68, "Pd 4d": 0.22, "Zn 3d": 0.011}}, "ground_state": {"method": "r²SCAN", "program": "our DFT code", "energy_above_hull_meV_per_atom": 20, "magnetic_order": "none"}, "notes_on_the_results": {"notes": ["Within 1.5 eV of the Fermi level the density of states, per eV and atom and averaged over about 0.1 eV, is highest (1.78) at +1.00 eV. It stays above half of that from +0.58 to +1.18 eV. Within 1.5 eV of the Fermi level it is lowest (0.49) at +1.25 eV."]}, "run_times": {"this_property": ["Our DFT code, r²SCAN single point with density of states (8 atoms, 9×9×9 k-mesh, 17×17×17 k-mesh for the density of states): 25 s on 16 vCPUs (AMD EPYC)."]}}